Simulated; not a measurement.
{"formula": "Ca2MgAu7", "space_group": "P-4m2", "property": "relaxed structure and formation energy", "method": {"name": "r²SCAN", "program": "dft", "known_error": "On alloys and other crystals with few anions or none in our tests, it missed measured formation enthalpies by 0.05 eV per atom and volumes by 1.5% on average. Its competing phases and elements may have used any of our builds. Put on one zero, their energies agreed within 0.13 meV per atom in nine of ten, but about one magnetic run in fifty ended in another state."}, "notes": ["A learned potential took the relaxation's first steps, and DFT finished it. No distortion of lower symmetry was looked for, except any that an order of spins or orbitals brings, so the crystal may be unstable against one.", "The values with spin–orbit coupling rest on a further run, with no atom moved. All the others leave it out.", "The hull is built from a list of measured and predicted phases of these elements, in the same method. Most of those were relaxed by a learned potential and then loosely by DFT, which in a few left the potential's cell as it was.", "In our tests the cohesive energies of 22 transition metals missed by 0.4 eV per atom on average, and a compound carries its elements' errors in proportion.", "The states at the Fermi level are averaged over about 0.1 eV.", "A label such as Au1 counts that element's sites, in the structure's order.", "The formation energy is relative to fcc Ca, hcp Mg and fcc Au.", "Our list of phases has no other structure of this formula, so none was compared."], "values": {"formation_energy_eV_per_atom": -0.564, "energy_above_hull_meV_per_atom": 66, "cohesive_energy_eV_per_atom": 3.55, "band_gap_eV": 0.0, "states_at_fermi_level_per_eV_per_atom": 0.35, "unenhanced_sommerfeld_coefficient_mJ_per_K2_per_mol_of_atoms": 0.83, "density_g_per_cm3": 11.61, "volume_Å3_per_atom": 21.22, "magnetic_order": "none", "formation_energy_with_spin_orbit_eV_per_atom": -0.568, "band_gap_with_spin_orbit_eV": 0.0, "states_at_fermi_level_with_spin_orbit_per_eV_per_atom": 0.36, "dimensions_of_bonding": 3, "is_polar": false, "nearest_neighbours_Å": {"Au–Au": 2.69, "Mg–Au": 2.81, "Ca–Au": 3.07}, "neighbours": {"Ca": "8 Au (4 at 3.07 and 4 at 3.16 Å) [distorted cube]", "Mg": "8 Au (4 at 2.81 and 4 at 2.82 Å)", "Au1": "4 Mg at 2.81 Å and 4 Au at 2.82 Å", "Au2 and Au3": "8 Au at 2.81 to 2.84 Å", "Au4": "5 Au (1 at 2.69 and 4 at 2.84 Å) and 4 Ca at 3.07 Å", "Au5": "3 Au (1 at 2.69 and 2 at 2.82 Å), 2 Mg at 2.82 Å and 4 Ca at 3.16 Å"}, "shortest_distances_of_other_pairs_Å": {"Ca–Ca": 3.97, "Mg–Mg": 3.97, "Ca–Mg": 3.98}, "lowest_mixture_of_other_formulas": [{"formula": "CaMgAu5", "space_group": "I-4m2", "share_of_atoms": 0.7, "formation_energy_eV_per_atom": -0.572, "structure_is_from": "our own calculations"}, {"formula": "CaAu2", "space_group": "Imma", "share_of_atoms": 0.3, "formation_energy_eV_per_atom": -0.763, "structure_is_from": "the Materials Project"}], "energy_above_that_mixture_meV_per_atom": 66}, "structure": {"cell": {"a": 3.972, "c": 13.448}, "sites": [["Ca", "2g", 0, 0.5, 0.2568], ["Mg", "1a", 0, 0, 0], ["Au", "1b", 0.5, 0.5, 0], ["Au", "1c", 0.5, 0.5, 0.5], ["Au", "1d", 0, 0, 0.5], ["Au", "2g", 0, 0.5, 0.6512], ["Au", "2g", 0, 0.5, 0.8516]], "relaxed_in": "r²SCAN", "before_relaxation": {"source": "a calculated one from the Alexandria database", "space_group": "P-4m2", "cell": {"a": 4.002, "c": 13.642}, "sites": [["Ca", "2g", 0, 0.5, 0.2575], ["Mg", "1a", 0, 0, 0], ["Au", "1b", 0.5, 0.5, 0], ["Au", "1c", 0.5, 0.5, 0.5], ["Au", "1d", 0, 0, 0.5], ["Au", "2g", 0, 0.5, 0.6516], ["Au", "2g", 0, 0.5, 0.8511]]}}, "notes_on_the_results": {"notes": ["No lower state came from starting with parallel spins."]}, "run_times": {"relaxation_and_ground_state": ["The learned potential PET-MAD, first guess at the structure, which DFT may not use (10 atoms): 10 s on 4 vCPUs (Intel Xeon).", "r²SCAN single point, 5 runs (10 atoms): from 13 s (243 k-points, light settings) to 32 s (486 k-points) on 4 vCPUs, summing to 1.9 min.", "r²SCAN relaxation (10 atoms, 196 k-points, 4 steps): 11 s on 16 vCPUs (AMD EPYC).", "r²SCAN single point with band energies (10 atoms, 196 k-points, bands at 123 k-points): 17 s on 16 vCPUs (AMD EPYC).", "r²SCAN single point with density of states (10 atoms, 150 k-points, 1,200-point k-mesh for the density of states): 16 s on 16 vCPUs (AMD EPYC).", "r²SCAN+SOC single point with density of states (10 atoms, 150 k-points, 1,200-point k-mesh for the density of states): 54 s on 16 vCPUs (AMD EPYC).", "Together these used 34 vCPU-minutes."]}}